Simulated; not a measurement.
{"material": "amorphous SiO₂/largely crystalline HfO₂ with an oxide layer of 50% Al and 50% Bi", "family": "dipole layers between amorphous silica and largely crystalline hafnia", "design": {"dopant": "Bi", "codopant": "Al", "share": 50}, "added_cations_1e14_per_cm2": {"Al": 3.63, "Bi": 3.63}, "method": "Learned potentials made this structure. NEP89 quenched the two films, and PET-MAD relaxed them, and then, with every mass set to 25 u, melted the middle of the stack at 5000 K, held it at 3200 K for 4.5 ps, cooled it to 1400 K in 9 ps and then to 100 K, and relaxed it. r²SCAN at 500 eV (PAW, Γ point, dipole correction) then relaxed it for up to 12 steps, towards 0.12 eV/Å. Atoms tagged 0 stayed where the potentials put them, and those tagged 2 moved as one body. The undoped stacks' and crystalline oxides' values were calculated beforehand in the DFT code, with the same PAW files. A threshold shift is the vacuum step of a blank, which is the same stack with a layer of HfO₂, less this stack's.", "check_against_measurements": "This method missed its check: for six elements, differences between mean shifts were 0.32 V off, where 0.25 was allowed and predicting no change gives 0.44. That supports a large change's direction, and not its size. The other quantities are unchecked. Measured with Al alone, in other stacks: +40 mV for each 10¹⁴/cm² (Suarez-Segovia et al., IEEE Electron Device Letters), and +0.12 V for 0.56 nm of its oxide (Zheng et al., IEEE Transactions on Electron Devices, 2022). No measured shift was compared for Bi.", "limits": "There is no silicon channel, gate metal or fixed charge, and the layer was put at the interface by hand. The potentials have no explicit long-range electrostatics. PET-MAD's energies favour large dipoles more than r²SCAN's do, so it probably exaggerates differences between layers. The slab's free faces can set its gap. The melt's height is fixed by an assumed volume for each oxide, which the added thickness mostly repeats.", "note": "This is one small glass. Its step scatters from glass to glass by 0.6 to 1.2 V, depending on the layer, so only the mean of many is a prediction. A state's shares are as the DFT code divides it among the atoms, and another division would give other shares.", "zero_of_the_shifts": "The blank only adds HfO₂ to HfO₂, which should shift nothing, yet its vacuum step lies 0.26 ± 0.05 V from that of the stack with no layer, for an unknown cause. So the zero of these shifts is unsure by about that much, and those from the blank were mostly more negative than the measured ones.", "threshold_shift_of_all_cells_V": {"mean": -0.333, "standard_error": 0.073, "cells": 126, "mean_from_the_stack_with_no_layer": -0.07}, "r2SCAN": {"vacuum_step_hafnia_less_silica_eV": -1.456, "slab_gap_eV": 4.041, "highest_filled_state_shares": {"O": 0.8, "Si": 0.02, "Hf": 0.01, "Al": 0.01, "Bi": 0.17}, "lowest_empty_state_shares": {"O": 0.4, "Si": 0.0, "Hf": 0.59, "Al": 0.0, "Bi": 0.01}, "threshold_shift_V": 0.061, "largest_force_left_eV_per_angstrom": 0.052, "dopants": {"Al": {"effective_coordination_number": 4.32, "oxygen_bond_angstrom": 1.81, "share_of_its_oxygens_on_Si": 0.29, "share_of_its_oxygens_on_Hf": 0.5}, "Bi": {"effective_coordination_number": 3.17, "oxygen_bond_angstrom": 2.159, "share_of_its_oxygens_on_Si": 0.45, "share_of_its_oxygens_on_Hf": 0.18}}, "Si_O_Si_bridges": 43, "oxygens_on_one_Si": 10, "O_O_bonds": 0}, "structure_from_the_learned_potentials": {"cell_angstrom": [10.5, 10.5, 29.0], "elements": "O O Si O Si O O O O O Si Si O O O O O O O Si O O Si O O O O O Si O O O O Si O Si O Si O O Si O O O Si O O O Si O Si Si Si Si Si O O O O O O O O O Si Si Si Si O Si O Si O O O Hf O O O O O O O Hf Hf O O O O O Hf Hf O O O O O O Hf Hf O O Hf O Hf O O Hf Hf O Hf Hf O O Hf O Hf O O Hf O O O O O O Hf O Hf O O Hf O O O Hf O Hf Hf O O Hf Hf O Al Bi O Al O O Bi O O O O Al O O Bi O Bi O O Al", "tags": "11101100100001111100010011001010101110101001101101000000001100000111111121221212111222211121221111211111122112211222122221212222112211121122211211111111111111111111", "positions_angstrom": [[2.598, 3.234, 11.918], [10.23, 4.598, 9.48], [1.145, 0.663, 9.14], [2.556, 7.418, 8.676], [9.087, 0.646, 15.168], [8.855, 0.987, 13.583], [2.048, 0.667, 7.849], [3.734, 3.728, 5.915], [1.252, 9.651, 9.77], [0.396, 8.59, 7.631], [4.088, 7.032, 8.325], [5.14, 9.681, 6.796], [4.251, 5.845, 7.238], [8.872, 9.522, 15.348], [2.878, 0.431, 12.066], [6.685, 4.493, 12.448], [0.264, 7.212, 9.904], [0.927, 5.376, 11.698], [7.866, 5.01, 7.526], [4.957, 4.532, 6.6], [5.914, 10.472, 7.998], [8.122, 0.004, 9.419], [1.022, 4.642, 8.489], [4.654, 8.32, 7.535], [6.471, 6.809, 11.577], [6.315, 8.926, 10.122], [7.579, 8.41, 7.827], [7.849, 2.363, 8.265], [9.471, 2.048, 12.481], [9.134, 9.117, 5.754], [10.407, 1.338, 15.819], [1.551, 3.405, 7.577], [7.062, 4.483, 9.855], [1.189, 8.236, 8.979], [3.949, 9.928, 14.099], [10.274, 5.815, 10.596], [4.376, 8.634, 11.79], [7.139, 3.821, 8.345], [3.638, 5.579, 11.855], [9.204, 5.132, 5.383], [2.416, 4.74, 11.247], [6.347, 9.361, 5.721], [3.873, 10.435, 6.123], [2.265, 4.811, 9.59], [3.266, 9.467, 12.722], [7.524, 7.031, 5.64], [5.709, 6.823, 14.463], [10.193, 1.248, 8.759], [2.306, 0.413, 6.265], [1.813, 1.726, 10.112], [7.704, 5.474, 5.978], [7.001, 9.549, 8.821], [0.225, 5.644, 5.771], [2.143, 3.384, 6.035], [7.676, 8.526, 6.201], [5.615, 3.677, 7.816], [6.231, 4.824, 5.571], [2.024, 1.841, 5.532], [4.831, 6.821, 9.71], [8.824, 1.971, 10.951], [0.423, 7.21, 5.315], [0.58, 5.734, 7.364], [1.295, 9.807, 5.599], [1.266, 4.502, 5.206], [0.193, 8.676, 6.039], [5.41, 7.82, 10.851], [7.252, 5.346, 11.219], [8.731, 1.484, 9.39], [8.806, 5.903, 11.251], [4.777, 0.158, 15.249], [5.403, 1.581, 14.878], [1.988, 1.73, 11.704], [9.193, 6.892, 21.959], [0.637, 6.952, 16.148], [7.443, 9.645, 23.733], [5.696, 8.356, 23.353], [4.068, 0.383, 19.759], [2.198, 4.372, 21.77], [1.939, 7.932, 18.646], [3.947, 1.962, 23.792], [9.09, 5.541, 18.028], [4.07, 3.714, 16.281], [3.883, 5.528, 20.128], [9.199, 3.114, 23.357], [0.445, 0.528, 22.259], [5.701, 4.364, 21.773], [0.449, 1.962, 23.786], [4.004, 8.368, 20.012], [0.432, 10.208, 20.244], [9.099, 2.922, 17.85], [9.194, 8.357, 23.352], [9.061, 9.548, 19.716], [3.94, 9.646, 23.727], [7.444, 7.205, 23.78], [7.409, 3.025, 19.754], [1.911, 0.482, 18.247], [5.79, 5.526, 18.272], [7.336, 7.66, 16.418], [7.445, 5.773, 22.253], [7.6, 1.553, 18.295], [7.416, 0.368, 20.159], [2.281, 5.435, 17.927], [5.736, 9.43, 19.596], [2.454, 5.366, 14.663], [2.3, 9.618, 19.664], [3.942, 7.207, 23.779], [3.945, 4.402, 23.725], [2.071, 4.121, 19.564], [0.329, 1.749, 17.771], [0.441, 9.648, 23.724], [3.943, 5.776, 22.253], [7.468, 6.81, 18.464], [7.529, 5.529, 20.134], [7.449, 1.96, 23.794], [3.946, 0.528, 22.265], [0.447, 4.403, 23.721], [3.836, 6.887, 18.627], [5.699, 9.615, 21.775], [2.196, 6.895, 21.955], [5.699, 3.111, 23.36], [2.198, 1.643, 21.971], [9.367, 0.416, 18.311], [5.695, 6.889, 21.963], [5.482, 8.016, 18.028], [2.192, 9.618, 21.769], [9.197, 4.368, 21.77], [2.198, 3.114, 23.355], [5.698, 1.639, 21.978], [3.618, 1.705, 18.043], [0.384, 2.942, 19.692], [9.196, 1.643, 21.973], [7.447, 0.526, 22.266], [0.468, 5.539, 19.968], [3.991, 0.35, 16.638], [2.047, 8.498, 13.061], [2.194, 8.359, 23.349], [9.432, 8.025, 18.489], [5.679, 4.107, 19.635], [0.444, 5.778, 22.248], [7.45, 4.401, 23.728], [9.189, 9.618, 21.773], [9.182, 4.168, 19.569], [0.385, 6.714, 18.01], [0.446, 7.207, 23.775], [7.413, 9.617, 16.404], [7.659, 7.651, 14.003], [5.856, 9.398, 15.527], [5.611, 2.927, 15.998], [9.261, 3.508, 13.093], [3.986, 6.725, 16.527], [1.047, 6.804, 14.048], [2.012, 2.924, 17.769], [7.347, 8.22, 19.917], [6.799, 10.142, 17.962], [5.761, 2.409, 17.767], [5.479, 7.614, 16.125], [3.891, 3.082, 19.599], [6.753, 4.055, 15.324], [8.81, 4.143, 15.077], [8.902, 6.08, 14.302], [4.903, 4.927, 13.551], [0.54, 1.627, 12.399], [7.798, 1.053, 16.138], [3.1, 5.169, 16.274]]}, "structure_after_r2SCAN": {"cell_angstrom": [10.5, 10.5, 29.0], "elements": "O O Si O Si O O O O O Si Si O O O O O O O Si O O Si O O O O O Si O O O O Si O Si O Si O O Si O O O Si O O O Si O Si Si Si Si Si O O O O O O O O O Si Si Si Si O Si O Si O O O Hf O O O O O O O Hf Hf O O O O O Hf Hf O O O O O O Hf Hf O O Hf O Hf O O Hf Hf O Hf Hf O O Hf O Hf O O Hf O O O O O O Hf O Hf O O Hf O O O Hf O Hf Hf O O Hf Hf O Al Bi O Al O O Bi O O O O Al O O Bi O Bi O O Al", "tags": "11101100100001111100010011001010101110101001101101000000001100000111111121221212111222211121221111211111122112211222122221212222112211121122211211111111111111111111", "positions_angstrom": [[2.648, 3.204, 11.872], [10.235, 4.58, 9.477], [1.118, 0.65, 9.117], [2.556, 7.418, 8.676], [9.081, 0.54, 15.026], [8.853, 0.917, 13.456], [2.048, 0.667, 7.849], [3.734, 3.728, 5.915], [1.24, 9.651, 9.768], [0.396, 8.59, 7.631], [4.088, 7.032, 8.325], [5.14, 9.681, 6.796], [4.251, 5.845, 7.238], [8.86, 9.418, 15.188], [2.938, 0.412, 11.992], [6.744, 4.479, 12.434], [0.273, 7.198, 9.899], [0.96, 5.342, 11.675], [7.866, 5.01, 7.526], [4.957, 4.532, 6.6], [5.914, 10.472, 7.998], [8.116, -0.001, 9.431], [1.022, 4.642, 8.489], [4.654, 8.32, 7.535], [6.505, 6.788, 11.534], [6.306, 8.919, 10.113], [7.579, 8.41, 7.827], [7.849, 2.363, 8.265], [9.526, 2.006, 12.423], [9.134, 9.117, 5.754], [10.398, 1.217, 15.689], [1.551, 3.405, 7.577], [7.079, 4.472, 9.849], [1.189, 8.236, 8.979], [3.75, 9.816, 14.111], [10.299, 5.797, 10.584], [4.407, 8.603, 11.805], [7.139, 3.821, 8.345], [3.683, 5.55, 11.799], [9.204, 5.132, 5.383], [2.451, 4.712, 11.217], [6.347, 9.361, 5.721], [3.873, 10.435, 6.123], [2.276, 4.809, 9.569], [3.215, 9.416, 12.642], [7.524, 7.031, 5.64], [5.716, 6.691, 14.342], [10.175, 1.196, 8.66], [2.306, 0.413, 6.265], [1.728, 1.734, 10.102], [7.704, 5.474, 5.978], [7.001, 9.549, 8.821], [0.225, 5.644, 5.771], [2.143, 3.384, 6.035], [7.676, 8.526, 6.201], [5.615, 3.677, 7.816], [6.231, 4.824, 5.571], [2.024, 1.841, 5.532], [4.842, 6.81, 9.698], [8.92, 1.966, 10.889], [0.423, 7.21, 5.315], [0.58, 5.734, 7.364], [1.295, 9.807, 5.599], [1.266, 4.502, 5.206], [0.193, 8.676, 6.039], [5.422, 7.801, 10.84], [7.289, 5.332, 11.201], [8.745, 1.466, 9.348], [8.839, 5.894, 11.256], [4.726, 0.026, 15.15], [5.314, 1.456, 14.751], [2.018, 1.704, 11.677], [9.172, 6.752, 21.783], [0.643, 6.915, 16.021], [7.422, 9.504, 23.556], [5.675, 8.216, 23.176], [4.035, 0.261, 19.644], [2.176, 4.232, 21.593], [1.906, 7.799, 18.509], [3.926, 1.822, 23.615], [9.072, 5.411, 17.842], [4.036, 3.628, 16.117], [3.856, 5.404, 19.946], [9.178, 2.973, 23.181], [0.424, 0.388, 22.082], [5.68, 4.224, 21.596], [0.428, 1.822, 23.61], [3.988, 8.238, 19.836], [0.409, 10.083, 20.064], [9.088, 2.793, 17.702], [9.173, 8.216, 23.175], [9.03, 9.425, 19.543], [3.919, 9.506, 23.551], [7.423, 7.064, 23.603], [7.39, 2.905, 19.594], [1.902, 0.341, 18.083], [5.773, 5.418, 18.101], [7.317, 7.563, 16.26], [7.424, 5.633, 22.076], [7.58, 1.437, 18.134], [7.387, 0.245, 19.983], [2.243, 5.31, 17.754], [5.707, 9.31, 19.417], [2.374, 5.283, 14.508], [2.273, 9.48, 19.502], [3.921, 7.066, 23.602], [3.924, 4.261, 23.548], [2.05, 3.997, 19.403], [0.32, 1.613, 17.636], [0.419, 9.507, 23.547], [3.922, 5.635, 22.076], [7.46, 6.692, 18.296], [7.515, 5.404, 19.953], [7.428, 1.82, 23.617], [3.924, 0.388, 22.088], [0.426, 4.263, 23.544], [3.808, 6.767, 18.451], [5.678, 9.474, 21.598], [2.174, 6.754, 21.778], [5.678, 2.97, 23.183], [2.177, 1.502, 21.794], [9.347, 0.296, 18.154], [5.674, 6.748, 21.786], [5.438, 7.912, 17.843], [2.171, 9.478, 21.593], [9.176, 4.227, 21.593], [2.177, 2.974, 23.179], [5.677, 1.499, 21.801], [3.599, 1.57, 17.942], [0.364, 2.812, 19.542], [9.174, 1.503, 21.797], [7.425, 0.385, 22.09], [0.445, 5.404, 19.804], [4.069, 0.187, 16.608], [1.967, 8.448, 12.834], [2.173, 8.218, 23.172], [9.408, 7.886, 18.36], [5.664, 3.988, 19.455], [0.423, 5.637, 22.071], [7.428, 4.26, 23.551], [9.168, 9.478, 21.596], [9.162, 4.044, 19.401], [0.366, 6.594, 17.853], [0.424, 7.067, 23.598], [7.387, 9.517, 16.222], [7.688, 7.502, 13.907], [5.836, 9.282, 15.33], [5.557, 2.806, 15.861], [9.302, 3.459, 13.042], [3.949, 6.613, 16.355], [1.005, 6.759, 13.918], [2.001, 2.792, 17.629], [7.301, 8.096, 19.744], [6.803, 10.014, 17.794], [5.731, 2.309, 17.628], [5.446, 7.507, 15.973], [3.874, 2.96, 19.46], [6.734, 3.909, 15.221], [8.799, 4.008, 15.027], [8.942, 5.961, 14.299], [4.916, 4.824, 13.465], [0.598, 1.585, 12.425], [7.778, 0.946, 15.98], [3.049, 5.068, 16.1]]}, "run_times": ["melt and quench of 2 cells with the learned potential PET-MAD, 64 runs (164 atoms): 3,528 to 5,524 s each on 4 vCPUs (AMD EPYC).", "r²SCAN relaxation, 128 runs (164 atoms): 132 to 892 s each on 16 vCPUs (AMD EPYC, Intel Xeon).", "HSE06 single point, 4 runs (164 atoms): 434 to 742 s each on 16 vCPUs (AMD EPYC, Intel Xeon)."]}